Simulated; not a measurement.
{"formula": "CuAu2Al2", "space_group": "Pmmn", "property": "orbital make-up of the electronic states", "method": {"name": "r²SCAN, with Löwdin's projections of the states", "program": "our DFT code", "known_error": "In our tests on 61 crystals, our DFT code and VASP agreed within 0.05 eV on a centre and 1 point on a share nine times in ten, but another choice of orbitals often changes a share by 10 to 60% of itself, and typically moves a centre by 0.1 eV, or by 0.3 for an early metal's d and 0.7 for a metal's p."}, "notes": ["Our DFT code projects the states on free atoms' orbitals, made orthogonal by Löwdin's method, and our own script averages over energy, so counts and shares are approximate.", "A shell's centre is the mean energy of the middle 80% of its filled states, over all its element's atoms, and its marks are the means around their 10% and 90% points. Its count includes its share of the bonds, so a formally empty shell has one too.", "Energies are from the Fermi level, and states are counted down to −12 eV, or −17 for Al 3p. A shell may have gaps between its marks, so its centre is a mean and needn't be a level. Weight in a distant band can pull a mark far out, and the centre too.", "Densities of states are of both spins, and are converged to about 5%, except beside narrow peaks and in dips. Those at the Fermi level are averaged over about 0.1 eV, so beside a steep edge they take in its tail.", "The rest of the states lies in shells that aren't named, such as most elements' outer s, or in no orbital, as between the atoms. Most metals' empty p shells aren't projected on, so their neighbours' counts and shares take in part of that weight.", "These states are calculated without spin–orbit coupling, which would split Au 5d."], "structure": {"origin_choice": 2, "cell": {"a": 4.279, "b": 4.301, "c": 9.089}, "sites": [["Cu", "2a", 0.25, 0.25, 0.1811], ["Au", "2b", 0.25, 0.75, 0.3449], ["Au", "2b", 0.25, 0.75, 0.9949], ["Al", "2a", 0.25, 0.25, 0.493], ["Al", "2a", 0.25, 0.25, 0.8227]], "relaxed_in": "r²SCAN", "starting_structure": "a calculated one from the Alexandria database"}, "values": {"filled_shells": {"Cu 3d": {"electrons_per_atom": 9.8, "centre_eV": -2.62, "lower_mark_eV": -4.2, "upper_mark_eV": -1.9}, "Au 5d": {"electrons_per_atom": 9.6, "centre_eV": -5.77, "lower_mark_eV": -7.1, "upper_mark_eV": -3.7}, "Al 3p": {"electrons_per_atom": 2.3, "centre_eV": -3.91, "lower_mark_eV": -8.0, "upper_mark_eV": -0.6}}, "states_at_the_fermi_level_per_eV_per_atom": 0.31, "mean_states_per_eV_per_atom_in_ranges_from_the_fermi_level": {"−1.5 to 0 eV": 0.36, "−0.3 to 0 eV": 0.32, "0 to 0.3 eV": 0.29, "0 to 1.5 eV": 0.23}, "shares_at_the_fermi_level_percent": {"Al 3p": 50, "Au 5d": 10, "Cu 3d": 8, "the rest": 32}, "states_at_the_fermi_level_per_eV_per_atom_of_its_element": {"Cu 3d": 0.13, "Au 5d": 0.081, "Al 3p": 0.38}}, "ground_state": {"method": "r²SCAN", "program": "our DFT code", "energy_above_hull_meV_per_atom": 48, "magnetic_order": "none"}, "notes_on_the_results": {"notes": ["Within 1.5 eV of the Fermi level the density of states, per eV and atom and averaged over about 0.1 eV, is highest (0.41) at −1.40 eV. Within 1.5 eV of the Fermi level it is lowest (0.15) at the upper end of that range."]}, "run_times": {"this_property": ["Our DFT code, r²SCAN single point with density of states (10 atoms, 256 k-points, 1,800-point k-mesh for the density of states): 21 s on 16 vCPUs (AMD EPYC)."]}}